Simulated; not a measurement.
{"formula": "Cs2PtF6", "space_group": "P-3m1", "property": "orbital make-up of the electronic states", "method": {"name": "r²SCAN, with Löwdin's projections of the states", "program": "our DFT code", "known_error": "In our tests on 61 crystals, our DFT code and VASP agreed within 0.05 eV on a centre and 1 point on a share nine times in ten, but another choice of orbitals often changes a share by 10 to 60% of itself, and typically moves a centre by 0.1 eV, or by 0.3 for an early metal's d and 0.7 for a metal's p."}, "notes": ["Our DFT code projects the states on free atoms' orbitals, made orthogonal by Löwdin's method, and our own script averages over energy, so counts and shares are approximate.", "A shell's centre is the mean energy of the middle 80% of its filled states, over all its element's atoms, and its marks are the means around their 10% and 90% points. Its count includes its share of the bonds, so a formally empty shell has one too.", "What a shell has below the lowest energy that is counted, as in the 2s bands of N, O and F, is left out, so its count can be short.", "Energies are from the valence-band top, and states are counted down to −12 eV, or −17 for Cs 5p. A shell may have gaps between its marks, so its centre is a mean and needn't be a level. Weight in a distant band can pull a mark far out, and the centre too.", "The shares of the highest filled and the lowest empty state are means over any states that are degenerate with them. Those within 0.3 eV can differ, since a flatter band nearby can outweigh that state.", "The rest of the states lies in shells that aren't named, such as most elements' outer s, or in no orbital, as between the atoms. Most metals' empty p shells aren't projected on, so their neighbours' counts and shares take in part of that weight.", "The empty d shell of Cs isn't projected on, so the other atoms' shares take in part of that weight.", "These states are calculated without spin–orbit coupling, which would split Cs 5p and Pt 5d.", "The remaining notes are on the crystal's structure and ground state.", "In our tests on compounds of Rh, Ir, Pd, Pt or Au with oxygen or a halogen, the gap in r²SCAN was typically 30 to 50% narrower than HSE06's, which may itself be too wide.", "With spin–orbit coupling a gap in r²SCAN is usually too narrow, so it needn't be nearer the real one than the gap without."], "values": {"filled_shells": {"Cs 5p": {"electrons_per_atom": 6.0, "centre_eV": -5.66, "lower_mark_eV": -6.4, "upper_mark_eV": -4.2}, "Pt 5d": {"electrons_per_atom": 7.4, "centre_eV": -3.03, "lower_mark_eV": -6.2, "upper_mark_eV": -0.1}, "F 2p": {"electrons_per_atom": 5.6, "centre_eV": -3.17, "lower_mark_eV": -5.7, "upper_mark_eV": -1.4}}, "shares_within_0.3_eV_of_the_valence_band_top_percent": {"Pt 5d": 53, "F 2p": 45, "the rest": 2}, "shares_within_0.3_eV_of_the_conduction_band_bottom_percent": {"Pt 5d": 55, "F 2p": 39, "the rest": 6}, "shares_of_the_highest_filled_state_percent": {"Pt 5d": 52, "F 2p": 46, "the rest": 1}, "shares_of_the_lowest_empty_state_percent": {"Pt 5d": 55, "F 2p": 37, "the rest": 7}}, "structure": {"cell": {"a": 6.231, "c": 5.009}, "sites": [["Cs", "2d", "1/3", "2/3", 0.2944], ["Pt", "1a", 0, 0, 0], ["F", "6i", 0.1512, 0.8488, 0.7865]], "relaxed_in": "r²SCAN", "starting_structure": "a calculated one from the Materials Project"}, "ground_state": {"method": "r²SCAN", "program": "our DFT code", "energy_above_hull_meV_per_atom": 0, "magnetic_order": "none"}, "notes_on_the_results": {"notes": ["The highest energy at which Cs 5p holds most of the states is −5.39 eV, with no empty range between that and the next filled states."]}, "run_times": {"this_property": ["Our DFT code, r²SCAN single point with density of states (9 atoms, 5×5×5 k-mesh, 11×11×11 k-mesh for the density of states): 8 s on 16 vCPUs (AMD EPYC)."]}}